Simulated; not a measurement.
{"formula": "MgCo2", "space_group": "P6_3/mmc", "property": "surface energy and work function", "of": {"face": "(0 0 0 1)", "termination": "half a plane of Co, with Mg at 0.49 Å beneath it as cut"}, "method": {"name": "r²SCAN on a slab", "program": "dft", "known_error": "In our r²SCAN tests on four faces of Fe and Ni, work functions were 0.25 to 1.0 eV too low, and Fe's mean surface energy matched measurement; other magnets' are untested."}, "notes": ["The slab was started in the crystal's magnetic order, and no other was tried at the face.", "The surface stress is rough: in our test on one face of a metal, it went from 0.8 to 1.9 N/m with the mesh and the thickness.", "The moments are sizes, for each element's outermost atoms, however deep those lie. Each is within a sphere whose radius is about 0.4 of its atom's shortest bond, so a change in that bond at the face changes the value by that alone.", "The cut leaves half of one plane on each side, and a face that ends in a whole plane can have very different values.", "The cut breaks 44.7 Mg–Co (2.81 to 2.83 Å), 14.9 Co–Co (2.42 Å) and 14.9 Mg–Mg (2.95 Å) bonds per nm², for the two new faces together.", "The slab is bare and stoichiometric. A learned potential (PET-OMat) chose its cut and starting positions, from which r²SCAN relaxed it. A reconstruction may have been missed, and no other thickness was tried.", "The remaining notes are on the crystal's structure and ground state.", "r²SCAN puts the magnetic metals Cr, Fe and Co too low in energy beside many of their compounds, so one that has been made can seem unstable, most of all where that element is among its competing phases.", "r²SCAN can give a metal moments that are too large, or that the real one lacks, and can choose the wrong order."], "structure": {"cell": {"a": 4.82, "c": 7.868}, "sites": [["Mg", "4f", "1/3", "2/3", 0.0621], ["Co", "2a", 0, 0, 0], ["Co", "6h", 0.8305, 0.661, 0.25]], "relaxed_in": "r²SCAN", "starting_structure": "a calculated one from the Materials Project", "slab": {"atoms": 48, "thickness_A": 15.7, "surface_cell": {"a": 4.82, "b": 8.35, "gamma": 90.0}}}, "values": {"surface_energy_J_per_m2": 1.77, "work_function_eV": 3.39, "tensile_surface_stress_averaged_over_directions_N_per_m": 1.7, "outer_atoms_move_out_from_slab_middle_A": {"Co": -0.17}, "moment_within_spheres_of_topmost_atoms_μB": {"Co": 2.03}, "their_moment_within_spheres_in_the_crystal_μB": {"Co": 1.87}}, "ground_state": {"method": "r²SCAN", "program": "dft", "energy_above_hull_meV_per_atom": 24, "magnetic_order": "ferromagnetic"}, "notes_on_the_results": {"notes": ["Another cut of this face gives 1.84 J/m², as the mean of its two sides.", "The remaining notes are on the crystal's structure and ground state.", "Another structure of this formula, in space group P6_3/mmc too but with its atoms arranged differently, lies 5 meV per atom below the crystal."]}, "run_times": {"this_property": ["The learned potential PET-OMat, first guess at the structure, which DFT may not use (12 atoms): 7 s on 4 vCPUs (AMD EPYC).", "The learned potential PET-OMat, screening and relaxations of candidate slabs, 3 runs (at most 96 atoms): from 52 s (1 face) to 2.6 min (12 faces) on 16 vCPUs, summing to 4.5 min.", "r²SCAN relaxation in a fixed cell, 5 runs (spin-polarised, cell with vacuum): from 45 s (24 atoms, 64 k-points, 5 steps) to 11 min (36 atoms, 32 k-points, 8 steps) on 16 vCPUs (AMD EPYC), summing to 25 min.", "r²SCAN single point, 10 runs (spin-polarised): from 21 s (12 atoms, 1,296 k-points) to 6.1 min (72 atoms, 36 k-points, cell with vacuum) on 16 vCPUs (AMD EPYC), summing to 26 min.", "Together these used 15 vCPU-hours.", "These runs were for 5 cuts of its faces together."]}}